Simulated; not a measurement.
{"formula": "Zn2Ge2As3P", "space_group": "C2", "property": "orbital make-up of the electronic states", "method": {"name": "r²SCAN, with Löwdin's projections of the states", "program": "our DFT code", "known_error": "In our tests on 61 crystals, our DFT code and VASP agreed within 0.05 eV on a centre and 1 point on a share nine times in ten, but another choice of orbitals often changes a share by 10 to 60% of itself, and typically moves a centre by 0.1 eV, or by 0.3 for an early metal's d and 0.7 for a metal's p."}, "notes": ["Our DFT code projects the states on free atoms' orbitals, made orthogonal by Löwdin's method, and our own script averages over energy, so counts and shares are approximate.", "A shell's centre is the mean energy of the middle 80% of its filled states, over all its element's atoms, and its marks are the means around their 10% and 90% points. Its count includes its share of the bonds, so a formally empty shell has one too.", "In our tests against measurement (in arXiv:1505.05245 and arXiv:2007.11150), r²SCAN put the d states of Zn and Cd 1.6 to 3.2 eV too high.", "Energies are from the valence-band top, and states are counted down to −17 eV. A shell may have gaps between its marks, so its centre is a mean and needn't be a level. Weight in a distant band can pull a mark far out, and the centre too.", "The shares of the highest filled and the lowest empty state are means over any states that are degenerate with them. Those within 0.3 eV can differ, since a flatter band nearby can outweigh that state.", "The rest of the states lies in shells that aren't named, such as most elements' outer s, or in no orbital, as between the atoms. Most metals' empty p shells aren't projected on, so their neighbours' counts and shares take in part of that weight."], "values": {"filled_shells": {"Zn 3d": {"electrons_per_atom": 10.0, "centre_eV": -7.08, "lower_mark_eV": -7.4, "upper_mark_eV": -6.7}, "Ge 4s": {"electrons_per_atom": 1.3, "centre_eV": -9.74, "lower_mark_eV": -13.1, "upper_mark_eV": -5.7}, "Ge 4p": {"electrons_per_atom": 2.4, "centre_eV": null, "lower_mark_eV": null, "upper_mark_eV": -2.0}, "As 4s": {"electrons_per_atom": 1.7, "centre_eV": -11.04, "lower_mark_eV": -13.0, "upper_mark_eV": -5.2}, "As 4p": {"electrons_per_atom": 3.9, "centre_eV": -3.07, "lower_mark_eV": -7.0, "upper_mark_eV": -0.9}, "P 3p": {"electrons_per_atom": 4.0, "centre_eV": -3.44, "lower_mark_eV": -7.4, "upper_mark_eV": -1.2}}, "shares_within_0.3_eV_of_the_valence_band_top_percent": {"As 4p": 66, "P 3p": 19, "Ge 4p": 5, "Zn 3d": 3, "As 4s": 1, "the rest": 5}, "shares_within_0.3_eV_of_the_conduction_band_bottom_percent": {"As 4p": 27, "Ge 4s": 25, "As 4s": 11, "Ge 4p": 10, "P 3p": 9, "the rest": 18}, "shares_of_the_highest_filled_state_percent": {"As 4p": 68, "P 3p": 20, "Ge 4p": 4, "Zn 3d": 3, "the rest": 4}, "shares_of_the_lowest_empty_state_percent": {"Ge 4s": 27, "As 4s": 24, "As 4p": 14, "P 3p": 3, "the rest": 32}}, "structure": {"cell": {"a": 12.392, "b": 5.625, "c": 5.605, "beta": 116.63}, "sites": [["Zn", "4c", 0.1208, 0, 0.8613], ["Ge", "4c", 0.1236, 0.4862, 0.3787], ["As", "2a", 0, 0.7393, 0], ["As", "4c", 0.2499, 0.2405, 0.2488], ["P", "2b", 0, 0.2484, 0.5]], "relaxed_in": "r²SCAN", "starting_structure": "a calculated one from the Open Quantum Materials Database"}, "ground_state": {"method": "r²SCAN", "program": "our DFT code", "energy_above_hull_meV_per_atom": 3, "magnetic_order": "none"}, "notes_on_the_results": {"notes": ["Part of Ge 4p lies far down, among the s bands, which pull its lower mark down to −11.5 eV, and can pull its centre too, which comes out at −5.05 eV, so neither is given as a value.", "The remaining notes are on the crystal's structure and ground state.", "At its size, the gap in r²SCAN is typically 20 to 40% too narrow, by our tests, and can be under half the real one."]}, "run_times": {"this_property": ["Our DFT code, r²SCAN single point with density of states (8 atoms, 6×6×6 k-mesh, 11×11×11 k-mesh for the density of states): 68 s on 16 vCPUs (AMD EPYC)."]}}